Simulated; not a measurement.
{"formula": "RbNa2BO3", "space_group": "Pmmn", "property": "band gap", "method": {"name": "HSE06, without phonons or spin–orbit coupling, but for the values that name the coupling", "program": "dft"}, "notes": ["Coordinates of k are in the reciprocal axes of the conventional cell."], "structure": {"origin_choice": 2, "cell": {"a": 5.668, "b": 6.084, "c": 5.526}, "sites": [["Rb", "2a", 0.25, 0.25, 0.1104], ["Na", "4e", 0.25, 0.5187, 0.6343], ["B", "2b", 0.25, 0.75, 0.2133], ["O", "2b", 0.25, 0.75, 0.9639], ["O", "4f", 0.5398, 0.25, 0.655]], "relaxed_in": "r²SCAN", "starting_structure": "a measured one from the Crystallography Open Database"}, "values": {"band_gap_eV": 4.85, "gap_type": "indirect", "valence_top_at": "zone-boundary point k = (0, 0, 0.5)", "conduction_bottom_at": "Γ", "least_direct_gap_eV": 5.11, "least_direct_gap_at": "Γ", "band_gap_with_spin_orbit_eV": 4.85}, "ground_state": {"method": "r²SCAN", "program": "dft", "energy_above_hull_meV_per_atom": 0, "band_gap_eV": 3.84, "magnetic_order": "none"}, "notes_on_the_results": {"notes": ["Spin–orbit coupling doesn't change the gap in r²SCAN on this structure, and so is taken not to change HSE06's."], "on_the_method": {"known_error": "In our tests on crystals other than halides to which it gave 4 to 6 eV, HSE06 missed 14 measured band gaps by 0.4 eV on average, nearly always too narrow, and 28 edges of absorption by as much, either way."}}, "run_times": {"this_property": ["HSE06 single point with band energies (14 atoms, 36 k-points, bands at 4 k-points): 12 s on 16 vCPUs (AMD EPYC).", "r²SCAN+SOC single point with band energies (14 atoms, 54 k-points, with a search for the band edges over many further k-points): 8 s on 16 vCPUs (AMD EPYC).", "Together these used 5.3 vCPU-minutes.", "Of these, the runs added for a study of the band edges with spin–orbit coupling (methods run: r²SCAN+SOC) used 2.1 vCPU-minutes.", "A calculation may also rest on runs that weren't added for it."]}}